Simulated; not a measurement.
{"material": "amorphous In₉₀Si₁₀ oxide", "nominal_atomic_percent": {"In": 35.29, "O": 60.78, "Si": 3.92}, "how_its_cells_were_made": "The learned potential PET-MAD-S 1.6 cooled 6 melts of about 102 atoms (starting temperature 3300 to 3700 K) at 74 to 220 K/ps, with its pressure corrected to DFT's, to 45% of their starting temperature, and then to 300 K in a few ps. VASP, in r²SCAN+rVV10 without spin, then relaxed each glass's atoms and volume at 0 K. Springs kept the hot anions from pairing. So fast a quench leaves more disorder than a real glass has, and the composition may really crystallise or unmix.", "cell": "Number 3 of 6. One cell's values scatter about the glass's.", "atoms_in_the_cell": {"In": 36, "O": 62, "Si": 4}, "structure": {"method": "A learned potential's quench, last relaxed in r²SCAN+rVV10 by our DFT code.", "cubic_cell_side_angstrom": 10.979, "positions_angstrom": {"In": [[0.01, 2.15, 0.37], [10.15, 10.19, 10.08], [0.9, 7.68, 4.29], [2.91, 8.52, 1.68], [1.06, 7.12, 9.89], [6.52, 0.35, 5.07], [4.28, 5.76, 0.29], [0.7, 4.25, 6.1], [6.37, 6.54, 6.3], [4.56, 8.14, 8.92], [2.44, 6.8, 6.88], [7.76, 10.01, 7.69], [3.66, 2.58, 0.9], [7.54, 3.56, 7.11], [2.39, 1.31, 6.26], [7.96, 1.91, 10.24], [1.03, 2.94, 3.18], [2.38, 10.72, 9.61], [10.54, 1.67, 8.1], [6.35, 7.66, 2.73], [8.68, 8.89, 4.8], [9.18, 5.56, 4.1], [0.96, 5.41, 1.38], [3.62, 5.79, 3.68], [9.51, 6.86, 7.3], [6.03, 3.01, 3.5], [7.92, 10.82, 1.77], [9.82, 7.96, 1.78], [7.37, 7.63, 10.39], [5.27, 10.41, 0.2], [5.03, 1.23, 8.29], [9.06, 1.96, 4.76], [9.6, 4.92, 10.3], [0.3, 10.65, 3.17], [4.53, 8.86, 5.07], [2.28, 4.28, 8.86]], "O": [[7.34, 1.23, 3.28], [6.38, 9.29, 9.34], [8.31, 7.32, 3.33], [0.65, 0.86, 9.79], [0.47, 5.85, 7.53], [4.33, 1.84, 2.79], [3.87, 10.37, 2.05], [2.6, 4.44, 2.36], [9.76, 2.93, 9.67], [10.36, 3.93, 4.49], [10.95, 9.55, 4.98], [10.42, 6.65, 0.25], [3.66, 3.99, 10.37], [1.7, 8.72, 6.62], [0.86, 8.95, 2.16], [8.9, 0.35, 8.83], [5.56, 6.65, 9.92], [2.34, 6.81, 0.61], [1.78, 1.81, 1.44], [10.67, 3.78, 1.58], [7.63, 4.39, 2.97], [0.6, 0.22, 6.87], [2.95, 8.16, 3.86], [4.6, 4.15, 4.7], [10.05, 7.17, 5.31], [7.23, 6.28, 1.13], [6.99, 2.52, 5.37], [4.49, 6.95, 2.0], [1.9, 2.89, 5.04], [8.52, 10.86, 5.69], [7.72, 8.1, 6.73], [2.85, 6.71, 8.91], [3.14, 4.74, 6.97], [3.27, 0.13, 7.79], [10.88, 6.44, 2.9], [10.14, 9.03, 7.58], [9.31, 9.75, 2.88], [10.46, 1.49, 3.35], [0.83, 4.86, 10.18], [9.45, 2.73, 6.71], [6.71, 2.43, 8.66], [8.18, 5.39, 6.16], [7.93, 3.92, 0.27], [5.7, 4.69, 7.06], [5.99, 10.85, 7.03], [8.9, 8.9, 0.1], [6.49, 9.27, 4.31], [4.28, 2.41, 6.71], [9.46, 0.72, 0.57], [2.14, 0.44, 3.9], [5.54, 4.15, 1.54], [6.64, 0.93, 0.48], [5.38, 6.81, 4.49], [4.04, 1.05, 10.31], [0.95, 9.16, 9.88], [3.66, 9.21, 10.52], [8.57, 6.31, 9.09], [1.31, 2.84, 7.69], [4.42, 0.0, 4.68], [6.54, 9.17, 1.3], [4.52, 7.74, 6.86], [1.92, 5.95, 5.01]], "Si": [[4.42, 3.97, 6.32], [7.12, 4.69, 1.43], [3.64, 0.42, 3.29], [0.35, 9.61, 6.6]]}}, "density": {"method": "The volume that VASP's r²SCAN+rVV10 gave after the learned potential's quench.", "known_error": "It was 4% from the measured density (root mean square) in 45 oxide glasses and dense films.", "g_per_cm3": 6.57}, "thermal_conductivity": {"method": "Calculated by the harmonic theory of Allen and Feldman, in r²SCAN+rVV10 without spin, by our plane-wave PAW DFT code. That relaxed the cell's atoms again at its volume, to 0.003 eV/Å, and found its force constants by perturbation theory, at 500 eV and Γ. They were interpolated to 4×4×4 wavevectors, with the long-ranged forces of the Born charges. A mode's diffusivity sums its couplings to the others by the heat flux, and we gave that sum's delta function a Gaussian's standard deviation of 1 meV, which is four spacings of the lower half of the modes. The modes have Bose–Einstein statistics, and the structure is frozen at every temperature. Anharmonicity, the long free paths of sound waves, any electrons' heat and a film's interfaces are left out.", "known_error": "It usually reads low, and it failed its check on films. For about 55 bulk oxide glasses at room temperature, it gave a median 0.8 of the measured value, and 0.65 to 1.1 for eight in ten. About a quarter of those were measured as diffusivities, which we multiplied by our own heat capacities. For 19 oxide and nitride films the median was 0.8 too, but that range was 0.5 to 1.6, and it predicted the changes between one laboratory's films no better than assuming none. In–Zn and In–Ga–Zn oxides read 0.45 to 0.75, and no oxide of Hf or Zr could be checked. Other temperatures are nearly unchecked, and the cold values can be much lower still, as Si₃N₄'s was at 100 K.", "cautions": ["Some of these results are doubtful; see the notes after them."], "at_300_k_w_per_m_k": 0.779, "along_x_y_and_z_at_300_k_w_per_m_k": [0.792, 0.757, 0.787], "by_temperature_w_per_m_k": {"100 K": 0.437, "150 K": 0.576, "200 K": 0.671, "250 K": 0.735, "300 K": 0.779, "400 K": 0.832, "500 K": 0.86, "600 K": 0.877}, "notes_on_the_results": {"cautions": ["In this cell, the Bragg reflections are near or over our limit for a glass, so there may be some crystalline order."]}}, "dielectric_response": {"method": "Perturbation theory in r²SCAN+rVV10 by our DFT code, on a shifted 2×2×2 mesh, with the ions' part from the harmonic modes at Γ. One soft mode can dominate that part in a cell.", "known_error": "These weren't themselves checked against measurements. In 356 oxide cells both constants were a median 2% above those of a method in VASP, whose static constant erred by about 25% against measured oxides. That one was 1.6 to 1.8 times too high for five of nine films with much La or Zr, and only 0.4 to 0.6 of the four highest measured constants, those of Nb₂O₅, SrTa₂O₆, LaLuO₃ and a bismuth borate.", "electronic_dielectric_constant": 4.26, "static_dielectric_constant": 15.6, "mean_born_charges_e": {"In": 3.26, "O": -2.11, "Si": 3.34}}, "notes_on_the_results": {"remarks": ["2 of the 6 melts showed Bragg peaks at first, and ended amorphous only when cooled again, faster."]}, "run_times": ["r²SCAN+rVV10 relaxation, perturbation theory with a field and Allen–Feldman sums in our DFT code (102 atoms): 723 s on 16 vCPUs (AMD EPYC)."]}